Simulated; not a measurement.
{"formula": "Ag2SnAsTe4", "space_group": "P2/m", "property": "plasma frequency and Fermi velocity", "method": {"name": "r²SCAN+rVV10", "program": "The DFT code and BoltzTraP2 26.3.1", "known_error": "In our tests on 28 metals, its plasma frequencies missed the measured ones by 13% in the median and were mostly too high, most of all in the magnets Fe and FeSn, at 1.7 and 2.6 times the measured."}, "notes": ["BoltzTraP2 interpolated the bands from 275 irreducible k-points. The sums over the Fermi surface are at 300 K, without spin–orbit coupling. The plasma frequency is Drude's, unscreened. All electrons are taken to have one mean free path λ, which isn't calculated. Correlations that make electrons heavier are left out."], "values": {"plasma_frequency_eV": 3.69, "rms_fermi_velocity_1e5_m_per_s": 8.24, "resistivity_times_mean_free_path_1e-16_ohm_m2": 30.9, "lowest_plasma_frequency_eV": 3.45, "highest_plasma_frequency_eV": 3.9, "resistivity_times_mean_free_path_along_best_axis_1e-16_ohm_m2": 28.5, "resistivity_times_mean_free_path_along_worst_axis_1e-16_ohm_m2": 34.7}, "structure": {"cell": {"a": 7.277, "b": 4.196, "c": 7.273, "beta": 109.43}, "sites": [["Ag", "1a", 0, 0, 0], ["Ag", "1e", 0.5, 0.5, 0], ["Sn", "1f", 0, 0.5, 0.5], ["As", "1g", 0.5, 0, 0.5], ["Te", "2m", 0.2597, 0, 0.7573], ["Te", "2n", 0.2579, 0.5, 0.2496]], "relaxed_in": "r²SCAN+rVV10", "starting_structure": "a calculated one from the Alexandria database"}, "ground_state": {"method": "r²SCAN+rVV10", "program": "dft", "energy_above_hull_meV_per_atom": 21, "magnetic_order": "none"}, "notes_on_the_results": {"notes": ["The plasma frequency is 3.90 eV at 7° from a, 3.72 along b and 3.45 at 7° from the normal to the ab plane, with a root mean square of 3.69. On their own k-mesh, these sums have 0.20 states per eV and atom at the Fermi level.", "The resistivity times λ is 28.5 × 10⁻¹⁶ Ω m² at 10° from a, 30.1 along b and 34.7 at 10° from the normal to the ab plane, with a harmonic mean of 30.9."]}, "run_times": {"this_property": ["r²SCAN+rVV10 single point with band energies, 3 runs (8 atoms, 240 k-points): from 12 s (bands at 104 k-points) to 19 s (bands at 320 k-points) on 16 vCPUs (AMD EPYC), summing to 44 s.", "BoltzTraP2, band interpolation and Boltzmann transport, 2 runs (8 atoms): 6 s (5 bands, 275 irreducible k-points) and 7 s (4 bands, 104 irreducible k-points) on 4 vCPUs (AMD EPYC).", "Together these used 13 vCPU-minutes."]}}